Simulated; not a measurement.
{"formula": "CaV2O4", "space_group": "P2_1/m", "property": "band gap", "method": {"name": "HSE06, without phonons or spin–orbit coupling", "program": "dft", "known_error": "In our tests on seven magnetic oxides of Ti or V, HSE06's gap was 0.9 to 2.2 eV wider than the measured one."}, "notes": ["Whether the gap is direct is judged in the zone of the magnetic cell, which is twice as large as the crystal's primitive cell and folds its bands.", "Excitations within a partly filled d shell can absorb light far below this gap.", "The remaining notes are on the crystal's structure and ground state.", "r²SCAN+U can choose the wrong magnetic order, or give one to a crystal that really has none."], "caution": "The crystal's structure or ground state is in some doubt; see the notes after the results.", "values": {"band_gap_eV": 2.67, "gap_type": "indirect", "least_direct_gap_eV": 2.75, "sizes_of_the_largest_moments_within_atomic_spheres_μB": {"V": 1.49}}, "measured": ["Measured on CaV2O4 (calcium ferrite type, Pnma): optical gap 0.07 eV (polycrystal, onset of interband conductivity, optical conductivity).", "Measured on CaV2O4 (calcium ferrite type, Pnma): optical gap 0.07 eV (polycrystal, optical conductivity).", "Measured on CaV2O4 (Pnma): optical gap 0.07 eV (onset of optical conductivity, optical conductivity from reflectivity).", "Measured on CaV2O4 (monoclinic distorted CaFe2O4-type, P21/c): ordered moment 0.97 μB (single crystal, for V, 6 K, single-crystal neutron diffraction).", "Measured on CaV2O4 (antiferromagnetic low-temperature phase, P21/c): ordered moment 1.06 μB (for V, neutron powder diffraction)."], "structure": {"cell": {"a": 5.117, "b": 11.111, "c": 5.898, "beta": 90.62}, "sites": [["Ca", "2e", 0.1586, 0.25, 0.2589], ["Ca", "2e", 0.5309, 0.25, 0.762], ["V", "2a", 0, 0, 0], ["V", "2c", 0, 0, 0.5], ["V", "4f", 0.4886, 0.5103, 0.7502], ["O", "4f", 0.1557, 0.5995, 0.749], ["O", "4f", 0.18, 0.588, 0.2505], ["O", "4f", 0.3372, 0.104, 0.5133], ["O", "4f", 0.3372, 0.1048, 0.0053]], "relaxed_in": "r²SCAN+U (U = 1 eV on V)", "starting_structure": "a calculated one from the Materials Project"}, "ground_state": {"method": "r²SCAN+U", "program": "dft", "energy_above_hull_meV_per_atom": 23, "band_gap_eV": 1.29, "magnetic_order": "antiferromagnetic"}, "notes_on_the_results": {"notes": ["The remaining notes are on the crystal's structure and ground state.", "The crystal's relaxation began in space group P2_1 with 28 atoms in the primitive cell, and ended within 0.03 Å of the higher symmetry of space group P2_1/m.", "The crystal lies 23 meV per atom above another structure of this formula, one from the Materials Project in space group P2_1/c."]}, "run_times": {"this_property": ["HSE06 single point with band energies (56 atoms, 12 k-points, bands at 7 k-points, spin-polarised): 2.9 min on 32 vCPUs (AMD EPYC)."]}}